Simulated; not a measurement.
{"formula": "V8Mn2Co", "space_group": "C2/m", "property": "a calculation that gave no result", "of": {"calculation": "magnetocrystalline anisotropy", "settings": {"functional": "r2SCAN", "self-consistent": false}}, "method": {"name": "magnetocrystalline anisotropy, for the crystal as relaxed in r²SCAN", "program": "dft"}, "notes": ["The remaining notes are on the crystal's structure and ground state.", "r²SCAN puts the magnetic metals Cr, Fe and Co too low in energy beside many of their compounds, so one that has been made can seem unstable, most of all where that element is among its competing phases.", "r²SCAN can give a metal moments that are too large, or that the real one lacks, and can choose the wrong order."], "structure": {"cell": {"a": 12.116, "b": 4.073, "c": 6.378, "beta": 120.57}, "sites": [["V", "4i", 0.0949, 0, 0.4542], ["V", "4i", 0.1807, 0, 0.9169], ["V", "4i", 0.3605, 0, 0.8091], ["V", "4i", 0.4517, 0, 0.2735], ["Mn", "4i", 0.2733, 0, 0.365], ["Co", "2a", 0, 0, 0]], "relaxed_in": "r²SCAN", "starting_structure": "a calculated one from the Alexandria database"}, "ground_state": {"method": "r²SCAN", "program": "dft", "energy_above_hull_meV_per_atom": 43, "magnetic_order": "ferromagnetic"}, "notes_on_the_results": {"notes": ["The anisotropy is not settled, since the spins' response to spin–orbit coupling comes out unstable. An unstable response may be the method's fault, or the calculated collinear order may be no minimum."]}, "run_times": {"this_calculation": ["r²SCAN single point with force-theorem magnetic anisotropy, stopped by an error, 3 runs (11 atoms, 324 k-points, spin-polarised): 94 s to 3.6 min each on 16 vCPUs (AMD EPYC), summing to 7.0 min."]}}